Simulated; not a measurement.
{"formula": "SrIrGa", "space_group": "P-6m2", "property": "electric field gradients and quadrupole couplings", "method": {"name": "r²SCAN", "program": "dft", "known_error": "These runs use's own PAW data, which differ from the ground state's."}, "notes": ["The gradients are for atoms at rest. Vzz is the tensor's principal value of largest size. A coupling is the size of eQVzz/h, for the isotope's tabulated quadrupole moment Q (Stone, IAEA, INDC(NDS)-0833, 2021).", "Spin–orbit coupling is left out, which can move the gradients at and beside Ir. In our tests it moved some heavy elements' by next to nothing, and Bi's in Bi₂Se₃ by over half."], "caution": "Some of these results are doubtful; see the notes after them.", "values": {"sites": {"Sr": {"Vzz_1e21_V_per_m2": -6.32, "asymmetry": 0.0, "isotope": "87Sr", "quadrupole_coupling_size_MHz": 46.6, "highest_NQR_line_MHz": 7.77}, "Ir": {"Vzz_1e21_V_per_m2": 10.5, "asymmetry": 0.0, "Vzz_axis": "along c", "isotope": "191Ir", "quadrupole_coupling_size_MHz": 208, "highest_NQR_line_MHz": 104}, "Ga": {"Vzz_1e21_V_per_m2": 12.6, "asymmetry": 0.0, "isotope": "69Ga", "quadrupole_coupling_size_MHz": 52.2, "highest_NQR_line_MHz": 26.1}}}, "structure": {"cell": {"a": 4.221, "c": 4.604}, "sites": [["Sr", "1a", 0, 0, 0], ["Ir", "1d", "1/3", "2/3", 0.5], ["Ga", "1f", "2/3", "1/3", 0.5]], "relaxed_in": "r²SCAN", "starting_structure": "a calculated one from the Alexandria database"}, "ground_state": {"method": "r²SCAN", "program": "dft", "energy_above_hull_meV_per_atom": 58, "magnetic_order": "none"}, "notes_on_the_results": {"notes": ["By Löwdin's projections in the DFT code, Ir's d orbitals hold 8.25 electrons, and dxy + dx²−y² − (dxz + dyz)/2 − dz² is −0.25, with z along the axis of Vzz. These counts move charge from anions to cations, so they compare only between sites with like neighbours, and to about 0.03 electron. A positive imbalance makes Vzz more positive, but uneven p orbitals, which aren't counted, often outweigh it.", "The gradient at Ir is less sure than the known error says.", "At Sr and Ga, a coarser mesh of k-points may change the gradient by up to a quarter, or by 0.04 × 10²¹ V/m² where it is small.", "The remaining notes are on the crystal's structure and ground state.", "The crystal lies 58 meV per atom above another structure of this formula, one from OQMD in space group P4/nmm."]}, "run_times": {"this_property": ["r²SCAN single point with electric field gradients (3 atoms, 17,496 k-points): 2.4 min on 4 vCPUs (Intel Xeon).", "r²SCAN single point with electric field gradients on a coarser k-mesh as a check (3 atoms, 6,498 k-points): 71 s on 4 vCPUs (Intel Xeon).", "r²SCAN single point (3 atoms, 3,840 k-points): 36 s on 4 vCPUs (Intel Xeon).", "Together these used 17 vCPU-minutes."]}}